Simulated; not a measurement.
{"formula": "NaLi2BO3", "space_group": "P2_1/c", "property": "relaxed structure and formation energy", "method": {"name": "r²SCAN", "program": "dft", "known_error": "On oxides and halides in our tests, it missed measured formation enthalpies by 0.07 eV per atom and volumes by 1% on average. Its competing phases and elements may have used any of our builds. Put on one zero, their energies agreed within 0.13 meV per atom in nine of ten, but about one magnetic run in fifty ended in another state."}, "notes": ["A learned potential took the relaxation's first steps, and DFT finished it. No distortion of lower symmetry was looked for, except any that an order of spins or orbitals brings, so the crystal may be unstable against one.", "The hull is built from a list of measured and predicted phases of these elements, in the same method. Most of those were relaxed by a learned potential and then loosely by DFT, which in a few left the potential's cell as it was.", "A label such as Na1 counts that element's sites, in the structure's order.", "The formation energy is relative to bcc Na, bcc Li, α-rhombohedral B and O₂ molecules.", "Our list of phases has no other structure of this formula, so none was compared.", "The gap in r²SCAN is typically 20 to 30% too narrow, by our tests."], "values": {"formation_energy_eV_per_atom": -2.34, "energy_above_hull_meV_per_atom": 0, "cohesive_energy_eV_per_atom": 5.05, "band_gap_eV": 4.76, "gap_is_direct": false, "least_direct_gap_eV": 4.79, "density_g_per_cm3": 2.36, "volume_Å3_per_atom": 9.63, "magnetic_order": "none", "dimensions_of_bonding": 3, "is_polar": false, "nearest_neighbours_Å": {"B–O": 1.37, "Li–O": 1.87, "Na–O": 2.27}, "neighbours": {"Na1": "7 O at 2.36 to 2.59 Å [1 more O at 3.16 Å]", "Na2": "5 O at 2.27 to 2.61 Å", "Li1, Li3 and Li4": "4 O at 1.87 to 2.07 Å [LiO₄, with angles of 99 to 129°]", "Li2": "5 O at 1.93 to 2.20 Å [distorted LiO₅ square pyramid]", "B1 and B2": "3 O at 1.37 to 1.40 Å", "O1": "1 B at 1.37 Å, 2 Li at 1.93 and 1.94 Å and 3 Na (1 at 2.37, 1 at 2.52 and 1 at 2.59 Å)", "O2 and O6": "1 B at 1.39 to 1.40 Å, 4 Li at 1.91 to 2.13 Å and 1 Na at 2.42 to 2.51 Å", "O3": "1 B at 1.37 Å, 2 Li at 1.87 and 1.90 Å and 2 Na at 2.27 and 2.51 Å", "O4": "1 B at 1.38 Å, 2 Li at 1.92 and 2.20 Å and 3 Na (1 at 2.32, 1 at 2.36 and 1 at 2.61 Å)", "O5": "1 B at 1.39 Å, 3 Li (1 at 1.96, 1 at 1.98 and 1 at 2.07 Å) and 2 Na at 2.47 and 2.56 Å"}, "shortest_distances_of_other_pairs_Å": {"Li–B": 2.36, "Li–Li": 2.43, "Na–Li": 2.67, "Na–B": 2.69, "Na–Na": 3.04}, "lowest_mixture_of_other_formulas": [{"formula": "Na4Li5(BO3)3", "space_group": "C2/c", "share_of_atoms": 0.75, "formation_energy_eV_per_atom": -2.308, "structure_is_from": "the Materials Project"}, {"formula": "Li3BO3", "space_group": "P2_1/c", "share_of_atoms": 0.25, "formation_energy_eV_per_atom": -2.42, "structure_is_from": "the Materials Project"}], "energy_above_that_mixture_meV_per_atom": -4}, "measured": ["Measured at an unlisted temperature: a = 4.930 Å, b = 12.037 Å, c = 9.592 Å and β = 105.91° (Miessen and Hoppe, Zeitschrift für anorganische und allgemeine Chemie, 1987; COD 1511223). The relaxed volume is 1.4% smaller. In the measured cell, the relaxed fractional coordinates put every atom within 0.14 Å of its measured place.", "Measured: density 2.32 g/cm³ (single crystal, calculated from the measured cell, X-ray diffraction).", "Measured: volume 9.78 Å³/atom (diffraction)."], "structure": {"cell": {"a": 4.898, "b": 12.005, "c": 9.538, "beta": 105.84}, "sites": [["Na", "4e", 0.028, 0.1961, 0.3222], ["Na", "4e", 0.3495, 0.6213, 0.6132], ["Li", "4e", 0.185, 0.148, 0.058], ["Li", "4e", 0.223, 0.1534, 0.6432], ["Li", "4e", 0.2414, 0.5038, 0.9803], ["Li", "4e", 0.4773, 0.6023, 0.2027], ["B", "4e", 0.0452, 0.0228, 0.7804], ["B", "4e", 0.3612, 0.7111, 0.9232], ["O", "4e", 0.1072, 0.7412, 0.9474], ["O", "4e", 0.1378, 0.5077, 0.1595], ["O", "4e", 0.1753, 0.0352, 0.1916], ["O", "4e", 0.1653, 0.1154, 0.8585], ["O", "4e", 0.4661, 0.7353, 0.3195], ["O", "4e", 0.4758, 0.1261, 0.4962]], "relaxed_in": "r²SCAN", "before_relaxation": {"source": "a measured one from the Crystallography Open Database", "space_group": "P2_1/c", "cell": {"a": 4.93, "b": 12.037, "c": 9.592, "beta": 105.91}, "sites": [["Na", "4e", 0.0267, 0.1981, 0.3242], ["Na", "4e", 0.3442, 0.614, 0.6019], ["Li", "4e", 0.1865, 0.1486, 0.0586], ["Li", "4e", 0.2288, 0.1534, 0.6436], ["Li", "4e", 0.2394, 0.5038, 0.9803], ["Li", "4e", 0.4762, 0.6016, 0.2019], ["B", "4e", 0.0492, 0.0216, 0.7814], ["B", "4e", 0.3596, 0.712, 0.9236], ["O", "4e", 0.1049, 0.7407, 0.9467], ["O", "4e", 0.1382, 0.5068, 0.1597], ["O", "4e", 0.1734, 0.0361, 0.1922], ["O", "4e", 0.1733, 0.1108, 0.8632], ["O", "4e", 0.4653, 0.7333, 0.3228], ["O", "4e", 0.4778, 0.1265, 0.4968]]}}, "notes_on_the_results": {"notes": ["Through its 7 O, Na1 shares a face with 1 Na, edges with 7 Li and 2 B, and corners with 5 Na, 5 Li and 3 B. Through its 5 O, Na2 shares a face with 1 Na, edges with 2 Li and 1 B, and corners with 5 Na (Na–O–Na 103 to 170°), 7 Li and 3 B. Through its 4 to 5 O, each Li shares edges with 1 to 3 Na, 2 to 4 Li and 0 to 2 B, and corners with 2 to 4 Na, 1 to 6 Li (Li–O–Li 92 to 154°) and 1 to 4 B. Through its 3 O, B1 shares edges with 2 Na and 1 Li, and corners with 2 Na and 6 Li. Through its 3 O, B2 shares edges with 1 Na and 1 Li, and corners with 4 Na and 7 Li.", "The relaxed crystal is itself among the listed phases, one from the Materials Project, and the Materials Project or the COD lists a sample in its space group.", "No moments survive from a start with parallel spins.", "The band gap is indirect, from a point near k = (0.22, 0, −0.44) to Γ. The least direct gap lies at Γ. Here k is in the reciprocal axes of the conventional cell."]}, "run_times": {"relaxation_and_ground_state": ["The learned potential PET-MAD, first guess at the structure, which DFT may not use (56 atoms): 21 s on 4 vCPUs (AMD EPYC).", "r²SCAN single point, 2 runs (56 atoms): 15 s (16 k-points, spin-polarised) and 18 s (84 k-points) on 16 vCPUs (AMD EPYC).", "r²SCAN relaxation (56 atoms, 16 k-points, 6 steps): 15 s on 16 vCPUs (AMD EPYC).", "r²SCAN single point with band energies, 2 runs (56 atoms, 16 k-points): 13 s (bands at 27 k-points) and 25 s (bands at 73 k-points) on 16 vCPUs (AMD EPYC).", "Together these used 24 vCPU-minutes."]}}